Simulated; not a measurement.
{"formula": "ScP2O7", "space_group": "P2_1", "property": "refractive index and optical absorption", "method": {"name": "r²SCAN by independent particles, moved to HSE06's gap, without excitons, local fields, phonons or spin–orbit coupling", "program": "dft", "known_error": "We have no test on magnets, and in our tests on 54 other crystals with direct gaps over 1.2 eV, it missed the refractive index measured below the gap by 3% on average."}, "notes": ["The onsets share the error of HSE06's gap. We have no test on such magnets, and in our tests on 44 magnetic insulators of 3d metals HSE06 missed the measured gap by 0.7 eV on average.", "The remaining notes are on the crystal's structure and ground state.", "By the formula's charges, its anions' p bands have holes, which r²SCAN tends to spread too far. A real crystal would probably trap those, on single anions or between two, and so have a wider gap.", "r²SCAN can choose the wrong magnetic order, or give one to a crystal that really has none."], "caution": "Some of these results are doubtful; see the notes after them.", "structure": {"cell": {"a": 5.149, "b": 8.455, "c": 7.113, "beta": 105.36}, "sites": [["Sc", "2a", 0.2061, 0, 0.231], ["P", "2a", 0.262, 0.2606, 0.6169], ["P", "2a", 0.3838, 0.6838, 0.0068], ["O", "2a", -0.0317, 0.8274, 0.3111], ["O", "2a", 0.1631, 0.1606, 0.438], ["O", "2a", 0.1534, 0.5658, 0.9671], ["O", "2a", 0.281, 0.8503, 0.0133], ["O", "2a", 0.4294, 0.1419, 0.7808], ["O", "2a", 0.4492, 0.3935, 0.5932], ["O", "2a", 0.4498, 0.1624, 0.1375]], "relaxed_in": "r²SCAN", "starting_structure": "a calculated one from the Materials Project"}, "values": {"refractive_index_at_long_wavelengths": 2.92, "electronic_permittivity": 8.85, "refractive_index_at_589_nm": 1.39, "refractive_index_at_589_nm_by_polarisation": {"at 8° from a": 1.51, "along b": 1.28, "nearly perpendicular to the ab plane": 1.39}, "birefringence_at_long_wavelengths": 1.41, "birefringence_at_589_nm": 0.227, "abbe_number": null, "onset_of_direct_absorption_at_1_per_μm_eV": 0.54, "onset_above_band_gap_eV": 0.18, "onset_of_direct_absorption_at_10_per_μm_eV": 0.62, "direct_absorption_at_589_nm_per_μm": 17, "efficiency_of_an_ideal_solar_cell_0.5_μm_thick_by_direct_absorption_percent": 7.2}, "ground_state": {"method": "r²SCAN", "program": "dft", "energy_above_hull_meV_per_atom": 125, "magnetic_order": "ferromagnetic", "kind_of_order_is_decided_in_this_method": false}, "notes_on_the_results": {"notes": ["Every transition is moved up by 0.28 eV, which makes the least direct gap 0.54 eV, as in HSE06. The band gap in HSE06 is 0.36 eV, and without phonons nothing is absorbed between the two.", "The transition across r²SCAN's least direct gap, at Γ, is weak: its Kane energy 2|p|²/m is 0.03 eV, as a mean over polarisations. No transition at that point up to 3.0 eV higher has a mean Kane energy of 1 eV. But absorption is strong just above that gap, so the transition across the least direct gap doesn't describe the edge.", "The polarisations' onsets lie close together: their spread, from where one reaches 1 per μm to where all do, is 0.06 eV.", "Up to 8 eV, the mean ε₂, smoothed by 0.1 eV, has 5 peaks, of which the lowest in energy and the most prominent are 17 at 0.7 eV, 1.7 at 1.5 eV, 2.5 at 2.1 eV and 1.8 at 7.0 eV.", "Light of 589 nm lies above the direct gap, so the index there is the real part of a complex one, which we haven't tested and which can change fast with the wavelength. The mean index doesn't rise from 656 nm to 486, where it is 1.63 and 1.02, so it has no Abbe number.", "The mean indices, the absorption, its onsets and the efficiency are from n and k averaged over the three principal polarisations, whose permittivities are the eigenvalues of the complex tensor. The electronic permittivity is the mean of those eigenvalues in the static limit, and so needn't be the mean index squared. At 589 nm the three polarisations have indices of 1.28, 1.36 and 1.54, and coefficients 4πk/λ of 12, 2.8 and 37 per μm. The principal polarisations aren't all linear here, so their indices differ from those of linear ones, which give the birefringence. Where the polarisations differ much, a real film or powder can be far from their mean, depending on its grains' size and orientation. Strong transitions at lower photon energies push at least one polarisation's ε₁ near or below zero there. Local fields and those transitions' lifetimes would move and weaken that resonance, so the values at this wavelength are only rough.", "Sunlight (AM1.5G) offers 67.4 mA/cm² above the band gap of 0.36 eV, of which a film 500 nm thick on a mirror, with no reflection at its front, absorbs 63.3 by direct transitions. With only the radiative loss of a perfect absorber with that gap, a film's efficiency would be 7.2%. That is as uncertain as the absorption near the edge.", "The shift exceeds the gap that it corrects, so the strength of the absorption near the edge is uncertain. Where that absorption is strong, the index is uncertain too, even at long wavelengths. In a magnet one shift for all transitions is crude, and those within an ion's own shell, which colour many such crystals, are missing. Local fields, which are strong in a molecule or a molecular ion, would lower the index most along its bonds, and can halve the birefringence.", "The remaining notes are on the crystal's structure and ground state.", "The crystal's relaxation moved far from the starting structure.", "The magnetic order is undecided, since the lowest states are too close to rank with confidence."]}, "run_times": {"this_property": ["HSE06 single point with band energies, 2 runs (20 atoms, 24 k-points, spin-polarised): 51 s (bands at 4 k-points) and 57 s (bands at 5 k-points) on 16 vCPUs (AMD EPYC).", "r²SCAN single point with independent-particle optics (20 atoms, 120 k-points, 60-point k-mesh for the optics, 137 bands, k·p interpolation between the k-points, spin-polarised): 64 s on 16 vCPUs (AMD EPYC).", "r²SCAN single point with independent-particle optics (20 atoms, 120 k-points, 1 k-point for the optics, 34 empty bands, spin-polarised): 56 s on 16 vCPUs (AMD EPYC).", "Together these used 61 vCPU-minutes."]}}